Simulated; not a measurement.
{"formula": "Sr3GeS4", "space_group": "Pmn2_1", "property": "electric field gradients and quadrupole couplings", "method": {"name": "r²SCAN+rVV10", "program": "dft", "known_error": "In our tests on 74 crystals, 83 quadrupole couplings of various elements lay typically 10% from the measured ones, and within 25% four times in five, though small ones can be far off."}, "notes": ["The gradients are for atoms at rest. Vzz is the tensor's principal value of largest size. A coupling is the size of eQVzz/h, for the isotope's tabulated quadrupole moment Q (Stone, IAEA, INDC(NDS)-0833, 2021). A site's number counts its element's sites in the structure's order.", "The remaining notes are on the crystal's structure and ground state.", "The gap in r²SCAN+rVV10 is typically 20 to 30% too narrow, by our tests."], "values": {"sites": {"Sr1": {"Vzz_1e21_V_per_m2": -1.7, "asymmetry": 0.65, "isotope": "87Sr", "quadrupole_coupling_size_MHz": 12.5, "highest_NQR_line_MHz": 2.01}, "Sr2": {"Vzz_1e21_V_per_m2": 2.43, "asymmetry": 0.26, "isotope": "87Sr", "quadrupole_coupling_size_MHz": 17.9, "highest_NQR_line_MHz": 2.97}, "Ge": {"Vzz_1e21_V_per_m2": 14.9, "asymmetry": 0.55, "isotope": "73Ge", "quadrupole_coupling_size_MHz": 70.6, "highest_NQR_line_MHz": 11.5}, "S1": {"Vzz_1e21_V_per_m2": 9.17, "asymmetry": 0.02, "Vzz_axis": "towards a neighbouring Ge", "isotope": "33S", "quadrupole_coupling_size_MHz": 15.4, "highest_NQR_line_MHz": 7.7}, "S2": {"Vzz_1e21_V_per_m2": 9.15, "asymmetry": 0.02, "Vzz_axis": "towards a neighbouring Ge", "isotope": "33S", "quadrupole_coupling_size_MHz": 15.4, "highest_NQR_line_MHz": 7.68}, "S3": {"Vzz_1e21_V_per_m2": 3.76, "asymmetry": 0.02, "Vzz_axis": "along its bonds to Ge and Sr", "isotope": "33S", "quadrupole_coupling_size_MHz": 6.3, "highest_NQR_line_MHz": 3.15}}}, "structure": {"cell": {"a": 11.847, "b": 5.963, "c": 5.966}, "sites": [["Sr", "2a", 0, 0.2444, 0], ["Sr", "4b", 0.2499, 0.249, 0.4967], ["Ge", "2a", 0, 0.7767, 0.4672], ["S", "2a", 0, 0.1764, 0.4975], ["S", "2a", 0, 0.7471, 0.068], ["S", "4b", 0.2487, 0.7496, 0.4949]], "relaxed_in": "r²SCAN+rVV10", "starting_structure": "a calculated one from the Alexandria database"}, "ground_state": {"method": "r²SCAN+rVV10", "program": "dft", "energy_above_hull_meV_per_atom": 56, "magnetic_order": "none"}, "notes_on_the_results": {"notes": ["By Löwdin's projections, S1's p orbital along the axis of Vzz holds 1.39 electrons, and the two across it 1.67 each on average; S2's p orbital along the axis of Vzz holds 1.39 electrons, and the two across it 1.67 each on average; S3's p orbital along the axis of Vzz holds 1.54 electrons, and the two across it 1.64 each on average. These counts move charge from anions to cations, so they compare only between sites with like neighbours, and to about 0.03 electron. In our tests such counts followed large changes of a gradient, but not always those of about 10%."]}, "run_times": {"this_property": ["r²SCAN+rVV10 single point with electric field gradients (16 atoms, 100 k-points): 21 s on 16 vCPUs (AMD EPYC).", "r²SCAN+rVV10 single point (16 atoms, 100 k-points): 20 s on 16 vCPUs (AMD EPYC).", "Together these used 11 vCPU-minutes."]}}